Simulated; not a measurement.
{"formula": "CuAu9In2", "space_group": "P4/mmm", "property": "orbital make-up of the electronic states", "method": {"name": "r²SCAN, with Löwdin's projections of the states", "program": "our DFT code", "known_error": "In our tests on 61 crystals, our DFT code and VASP agreed within 0.05 eV on a centre and 1 point on a share nine times in ten, but another choice of orbitals often changes a share by 10 to 60% of itself, and typically moves a centre by 0.1 eV, or by 0.3 for an early metal's d and 0.7 for a metal's p."}, "notes": ["Our DFT code projects the states on free atoms' orbitals, made orthogonal by Löwdin's method, and our own script averages over energy, so counts and shares are approximate.", "A shell's centre is the mean energy of the middle 80% of its filled states, over all its element's atoms, and its marks are the means around their 10% and 90% points. Its count includes its share of the bonds, so a formally empty shell has one too.", "Energies are from the Fermi level, and states are counted down to −12 eV, or −17 for In 5s and In 5p. A shell may have gaps between its marks, so its centre is a mean and needn't be a level. Weight in a distant band can pull a mark far out, and the centre too.", "Densities of states are of both spins, and are converged to about 5%, except beside narrow peaks and in dips. Those at the Fermi level are averaged over about 0.1 eV, so beside a steep edge they take in its tail.", "These states are calculated without spin–orbit coupling, which would split Au 5d and In 5p."], "caution": "Some of these results are doubtful; see the notes after them.", "values": {"filled_shells": {"Cu 3d": {"electrons_per_atom": 9.8, "centre_eV": -2.27, "lower_mark_eV": -4.0, "upper_mark_eV": -1.7}, "Au 5d": {"electrons_per_atom": 9.7, "centre_eV": -4.69, "lower_mark_eV": -6.5, "upper_mark_eV": -2.7}, "In 5s": {"electrons_per_atom": 1.3, "centre_eV": -6.24, "lower_mark_eV": -9.3, "upper_mark_eV": -1.2}, "In 5p": {"electrons_per_atom": 2.4, "centre_eV": -4.34, "lower_mark_eV": -7.8, "upper_mark_eV": -0.5}}, "states_at_the_fermi_level_per_eV_per_atom": 0.29, "mean_states_per_eV_per_atom_in_ranges_from_the_fermi_level": {"−1.5 to 0 eV": 0.3, "−0.3 to 0 eV": 0.34, "0 to 0.3 eV": 0.28, "0 to 1.5 eV": 0.28}, "shares_at_the_fermi_level_percent": {"In 5p": 25, "Au 5d": 24, "In 5s": 7, "Cu 3d": 3, "the rest": 41}, "states_at_the_fermi_level_per_eV_per_atom_of_its_element": {"Cu 3d": 0.089, "Au 5d": 0.095, "In 5s": 0.12, "In 5p": 0.44}}, "structure": {"cell": {"a": 4.158, "c": 12.251}, "sites": [["Cu", "1a", 0, 0, 0], ["Au", "1c", 0.5, 0.5, 0], ["Au", "2e", 0, 0.5, 0.5], ["Au", "2h", 0.5, 0.5, 0.3271], ["Au", "4i", 0, 0.5, 0.1553], ["In", "2g", 0, 0, 0.3263]], "relaxed_in": "r²SCAN", "starting_structure": "a calculated one from the Alexandria database"}, "ground_state": {"method": "r²SCAN", "program": "our DFT code", "energy_above_hull_meV_per_atom": 25, "magnetic_order": "none"}, "notes_on_the_results": {"notes": ["Within 1.5 eV of the Fermi level the density of states, per eV and atom and averaged over about 0.1 eV, is highest (0.37) at the lower end of that range. Within 1.5 eV of the Fermi level it is lowest (0.22) at −1.10 eV.", "The rest of the states lies in shells that aren't named, such as most elements' outer s, or in no orbital, as between the atoms. At the Fermi level it is so large that the named shells are a poor description. Most metals' empty p shells aren't projected on, so their neighbours' counts and shares take in part of that weight."]}, "run_times": {"this_property": ["Our DFT code, r²SCAN single point with density of states (12 atoms, 243 k-points, 1,536-point k-mesh for the density of states): 17 s on 16 vCPUs (AMD EPYC)."]}}